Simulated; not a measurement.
{"formula": "CaSnO3", "space_group": "C2/c", "property": "spin–orbit splittings at the band edges", "method": {"name": "r²SCAN with spin–orbit coupling", "program": "dft", "known_error": "In our tests on 11 semiconductors with no atom heavier than tellurium, r²SCAN's split-off energies were typically 5% under the measured ones (in Carrier and Wei, arXiv:cond-mat/0403409), while its gaps are usually too narrow, and its spin splittings have had only one test against measurement (Sakano et al., arXiv:1205.3005)."}, "notes": ["The bands, and so the gap, were made self-consistent with spin–orbit coupling, with no atom moved.", "The crystal has an inversion, which with time reversal keeps every level twofold, so no band's spins are split.", "Coordinates of k are in the reciprocal axes of the conventional cell.", "The remaining notes are on the crystal's structure and ground state.", "The gap in r²SCAN is typically 20 to 30% too narrow, by our tests."], "values": {"r²SCAN_gap_without_the_coupling_eV": 3.05, "r²SCAN_gap_with_the_coupling_eV": 3.06, "valence_top_at": "zone-boundary point k = (1, 0, 0)", "conduction_bottom_at": "Γ", "valence_spin_splitting_meV": 0, "valence_spin_splitting_coefficient_α_eV_Å": 0, "conduction_spin_splitting_meV": 0, "conduction_spin_splitting_coefficient_α_eV_Å": 0}, "measured": ["Measured on CaSnO3 (Pnma): band gap 4.4 eV (powder, diffuse reflectance).", "Measured on CaSnO3 (orthorhombic perovskite, Pnma): band gap 4.4 eV.", "Measured on CaSnO3 (perovskite, Pnma): optical gap 4.44 eV."], "structure": {"cell": {"a": 9.719, "b": 5.644, "c": 9.68, "beta": 109.43}, "sites": [["Ca", "8f", 0.1362, 0.2247, 0.6353], ["Sn", "4c", 0.25, 0.25, 0], ["Sn", "4e", 0, 0.2599, 0.25], ["O", "8f", 0.0708, 0.2406, 0.0707], ["O", "8f", 0.1523, 0.4841, 0.8368], ["O", "8f", 0.1596, 0.0164, 0.3521]], "relaxed_in": "r²SCAN", "starting_structure": "a calculated one from the Alexandria database"}, "ground_state": {"method": "r²SCAN", "program": "dft", "energy_above_hull_meV_per_atom": 30, "magnetic_order": "none"}, "notes_on_the_results": {"notes": ["Without the coupling, neither edge is a threefold level that lies clear of the other bands, so no split-off energy is given.", "The remaining notes are on the crystal's structure and ground state.", "The crystal lies 30 meV per atom above another structure of this formula, a measured one (COD 9015404) in space group Pnma."]}, "run_times": {"this_property": ["r²SCAN+SOC single point with band energies (20 atoms, 32 k-points, with a search for the band edges over many further k-points): 19 s on 16 vCPUs (AMD EPYC)."]}}